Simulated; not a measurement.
{"material": "P6₃/mmc RhTe(10-10) on Fm-3m LaMg₃(100)", "family": "joints between two conductors", "design": {"substrate": "LaMg3", "film": "RhTe", "fit": 1}, "method": "One abrupt interface between two stoichiometric slabs in vacuum, at 0 K, with the film strained to the substrate. Each crystal was relaxed beforehand in r²SCAN+rVV10 in VASP. The learned potential PET-MAD ranked its faces and endings, and with D3 chose the arrangement, and but for a ferromagnet set the film's thinning and inner displacements and each slab's far face, which DFT holds as they are. r²SCAN+rVV10 in our DFT code (PAW, 480 eV, dipole correction) relaxed up to 6 Å on each side of the interface, and the same atoms of each slab alone, for up to three pairs of endings. The values are those of the pair with the highest work of separation less what its two cuts cost in the potential.", "check_against_measurements": {"summary": "The works were compared with published values for 30 pairs. The 6 pairs of solid elements, whose values rest on estimated surface energies, were 0.27 J/m² off (root mean square), but the 24 of a metal on a carbide, nitride or boride, mostly measured as liquid drops and then raised by 28% (the median by which the solid metals' calculated surface energies exceed their liquids' measured surface tensions), were 1.3 J/m² too high on average, and their differences hardly beat predicting none (1.15 against 1.26 J/m²). The work functions of 41 faces, nearly all of elements, were 0.31 eV off, and 0.11 eV too low on average. Works between other compounds, and the distance, are unchecked. About a fifth of the library was added after this comparison: most of its magnets, ordered alloys and semimetals, every crystal of over 24 atoms, and those with Pr, Nd or a noble gas.", "properties": {"work of separation": {"bar": "missed, with an error in a change of 1.18 J/m², against a bar of 0.45 and 1.44 for predicting no change", "least_change_taken_as_resolved": "1.45 J/m²"}, "contact potential": {"bar": "missed, with an error in a change of 0.41 eV, against a bar of 0.30 and 0.82 for predicting no change", "least_change_taken_as_resolved": "0.45 eV"}}}, "warnings": ["Nothing tests whether the two crystals would react, or whether this interface could be grown. Other faces, endings or oxygen contents can give very different values."], "caution": "Some of these results are doubtful; see the notes after them.", "substrate": {"formula": "LaMg3", "space_group": "Fm-3m", "lattice_lengths_A": [7.47, 7.47, 7.47], "face": "(100)", "cells_in_the_ending": 1, "outer_planes_before_relaxing": "LaMg, Mg₂ at 1.9 Å", "bare_work_function_eV": 3.2}, "film": {"formula": "RhTe", "space_group": "P6_3/mmc", "lattice_lengths_A": [4.006, 4.006, 5.693], "face": "(10-10)", "cells_in_the_ending": 1, "outer_planes_before_relaxing": "Te, Rh₂ at 1.2 Å, Te at 2.3 Å", "bare_work_function_eV": 4.8}, "fit": "6 cells of RhTe(10-10) on 5 of LaMg₃(100), with [1-210] along [01-3], in 139.5 Å² and 176 atoms; the film is strained by +3.7% and −1.7% in the plane and −0.8% along its normal", "values": {"work_of_separation_J_per_m2": 2.19, "shortest_distance_across_A": 2.68, "contact_potential_eV": 1.6}, "standard_errors": {}, "definitions": {"work_of_separation_J_per_m2": "The energy to part the interface into two relaxed slabs, with the film still strained.", "shortest_distance_across_A": "The shortest distance between an atom of the substrate and one of the film.", "contact_potential_eV": "The film's work function less the substrate's, on the bare faces that join."}, "search": ["the learned potential PET-MAD, with D3's dispersion, relaxed 32 placings of 2 pairs of endings, and has a work of separation of 2.35 J/m² for this one", "LaMg₃ ends, before relaxing and in one cell of its face, in LaMg, Mg₂ at 1.9 Å", "RhTe ends, before relaxing and in one cell of its face, in Te, Rh₂ at 1.2 Å, Te at 2.3 Å"], "other_endings": ["in the same DFT with LaMg₃ ending in Mg₂, LaMg at 1.9 Å, which ranks 0.40 J/m² behind: contact potential +1.41 eV and work of separation 1.79 J/m²"], "bonding": "shortest distance across 2.68 Å (Rh–Mg, the film's atom first); contacts within 1.17 times their covalent radii and 0.7 Å of both atoms' shortest: Rh–Mg 7.2 per nm² at 2.68–3.11 Å, Te–Mg 9.3 per nm² at 2.70–3.25 Å, Rh–La 8.6 per nm² at 2.75–3.44 Å, Te–La 9.3 per nm² at 3.05–3.48 Å", "structure": {"cell_A": [[5.282, 10.564, 0.0], [-10.564, 5.282, 0.0], [0.0, 0.0, 40.96]], "symbols": "Mg Mg La Mg Mg Mg La Mg Mg Mg La Mg Mg Mg La Mg Mg Mg La Mg Mg Mg La Mg Mg Mg La Mg Mg Mg La Mg Mg Mg La Mg Mg Mg La Mg Mg Mg La Mg Mg Mg La Mg Mg Mg La Mg Mg Mg La Mg Mg Mg La Mg Mg Mg La Mg Mg Mg La Mg Mg Mg La Mg Mg Mg La Mg Mg Mg La Mg Te Rh Rh Te Te Rh Rh Te Te Rh Rh Te Te Rh Rh Te Te Rh Rh Te Te Rh Rh Te Te Rh Rh Te Te Rh Rh Te Te Rh Rh Te Te Rh Rh Te Te Rh Rh Te Te Rh Rh Te Te Rh Rh Te Te Rh Rh Te Te Rh Rh Te Te Rh Rh Te Te Rh Rh Te Te Rh Rh Te Te Rh Rh Te Te Rh Rh Te Te Rh Rh Te Te Rh Rh Te Te Rh Rh Te Te Rh Rh Te", "substrate_atoms": 80, "positions_from_the_learned_potential_A": [[-2.64, 5.28, 6.71], [-5.29, 7.92, 6.71], [-2.64, 7.92, 8.68], [-5.28, 5.28, 8.66], [-5.28, 7.92, 10.52], [-2.64, 5.28, 10.52], [-5.28, 5.28, 12.34], [-2.64, 7.92, 12.34], [-2.64, 5.28, 14.21], [-5.28, 7.92, 14.21], [-2.52, 7.92, 16.1], [-5.31, 5.33, 16.0], [-5.21, 7.95, 17.81], [-2.68, 5.21, 18.0], [-5.75, 5.93, 20.63], [-2.6, 7.75, 19.45], [-2.64, 10.56, 6.71], [-5.29, 13.2, 6.71], [-2.64, 13.2, 8.68], [-5.28, 10.56, 8.66], [-5.28, 13.2, 10.52], [-2.64, 10.57, 10.52], [-5.28, 10.56, 12.34], [-2.64, 13.2, 12.34], [-2.64, 10.56, 14.21], [-5.28, 13.2, 14.21], [-2.64, 13.16, 16.09], [-5.38, 10.63, 16.01], [-5.32, 13.29, 18.21], [-3.01, 10.55, 17.92], [-4.66, 9.97, 20.87], [-2.47, 12.53, 20.27], [-7.92, 5.28, 6.71], [-0.0, 2.64, 6.71], [-7.92, 7.92, 8.68], [-5.28, 15.84, 8.66], [0.0, 2.64, 10.52], [-7.92, 5.28, 10.52], [0.0, 0.0, 12.34], [-7.92, 7.92, 12.34], [-7.92, 5.28, 14.21], [0.0, 2.64, 14.21], [-7.95, 8.0, 16.01], [-5.25, 15.79, 15.95], [-0.03, 2.39, 17.97], [-8.07, 5.36, 17.93], [4.27, 10.85, 21.15], [-7.83, 8.24, 19.18], [-7.92, 10.56, 6.71], [-0.0, 7.92, 6.71], [2.64, 7.92, 8.68], [0.0, 5.28, 8.66], [0.0, 7.92, 10.52], [-7.92, 10.57, 10.52], [0.0, 5.28, 12.34], [2.64, 7.92, 12.34], [2.64, 5.28, 14.21], [-0.0, 7.92, 14.21], [2.62, 7.95, 15.97], [0.02, 5.19, 16.03], [0.17, 7.42, 18.1], [-7.71, 10.97, 18.37], [0.23, 4.58, 20.81], [1.41, 7.81, 21.16], [2.64, 10.56, 6.71], [-0.0, 13.2, 6.71], [-2.64, 2.64, 8.68], [0.0, 10.56, 8.66], [-5.28, 2.64, 10.52], [2.65, 10.57, 10.52], [0.0, 10.56, 12.34], [-2.64, 2.64, 12.34], [2.64, 10.56, 14.21], [-5.28, 2.64, 14.21], [-2.7, 2.58, 16.11], [0.01, 10.55, 16.01], [-5.35, 3.02, 18.04], [2.93, 10.46, 17.94], [-0.06, 10.45, 19.45], [-2.71, 2.65, 19.57], [-6.57, 5.14, 34.25], [-3.42, 14.56, 33.01], [-0.92, 13.31, 33.0], [-0.41, 10.86, 32.08], [-2.17, 13.94, 30.81], [-4.37, 12.84, 29.75], [-1.73, 11.52, 29.75], [0.47, 12.62, 28.57], [-6.57, 5.14, 27.44], [-3.46, 14.57, 26.27], [-0.83, 13.26, 26.3], [-0.42, 10.83, 25.1], [-2.01, 13.73, 23.97], [-7.9, 5.48, 23.03], [-5.16, 4.32, 22.84], [0.5, 12.58, 21.6], [-1.29, 2.49, 34.25], [1.86, 11.92, 33.01], [4.36, 10.67, 33.0], [-5.69, 13.5, 32.08], [3.11, 11.3, 30.81], [0.91, 10.2, 29.75], [3.55, 8.88, 29.75], [-4.81, 15.26, 28.57], [-1.29, 2.5, 27.44], [1.79, 11.94, 26.28], [4.5, 10.64, 26.32], [-5.65, 13.54, 25.07], [3.14, 11.31, 24.06], [-2.36, 2.92, 22.47], [0.21, 1.98, 23.01], [-8.66, 4.48, 20.65], [-3.05, 12.18, 34.25], [-5.18, 11.04, 33.01], [-2.68, 9.79, 33.0], [-2.17, 7.34, 32.08], [-3.93, 10.42, 30.81], [-6.13, 9.32, 29.75], [-3.49, 8.0, 29.75], [-1.29, 9.1, 28.57], [-3.05, 12.18, 27.44], [-5.29, 11.15, 26.3], [-2.67, 9.79, 26.19], [-2.25, 7.35, 25.11], [-4.07, 10.64, 23.98], [-4.22, 13.05, 22.7], [-1.83, 11.36, 22.65], [-1.48, 8.93, 21.77], [2.23, 9.54, 34.25], [0.1, 8.4, 33.01], [2.6, 7.15, 33.0], [-7.45, 9.98, 32.08], [1.35, 7.78, 30.81], [-0.85, 6.68, 29.75], [1.79, 5.36, 29.75], [-6.57, 11.74, 28.57], [2.23, 9.54, 27.44], [-0.04, 8.45, 26.3], [2.66, 7.14, 26.2], [-7.44, 10.0, 25.11], [1.2, 7.83, 24.06], [0.89, 10.18, 22.76], [3.42, 8.93, 22.94], [-6.3, 12.69, 20.98], [-4.81, 8.66, 34.25], [-6.94, 7.52, 33.01], [-4.44, 6.27, 33.0], [-3.93, 3.82, 32.08], [-5.69, 6.9, 30.81], [-7.89, 5.8, 29.75], [-5.25, 4.48, 29.75], [-3.05, 5.58, 28.57], [-4.81, 8.66, 27.44], [-7.0, 7.61, 26.31], [-4.38, 6.21, 26.32], [-3.89, 3.78, 25.18], [-5.63, 6.65, 24.05], [-6.0, 9.05, 23.04], [-3.82, 7.46, 22.23], [-2.74, 5.26, 21.24], [0.47, 6.02, 34.25], [-1.66, 4.88, 33.01], [0.84, 3.63, 33.0], [-9.21, 6.46, 32.08], [-0.41, 4.26, 30.81], [-2.61, 3.16, 29.75], [0.03, 1.84, 29.75], [-8.33, 8.22, 28.57], [0.47, 6.02, 27.44], [-1.75, 4.93, 26.3], [0.93, 3.63, 26.19], [-9.14, 6.42, 25.21], [-0.54, 4.29, 24.02], [-0.75, 6.6, 22.76], [-7.61, 10.41, 20.98], [-8.07, 7.93, 21.88]], "relaxed_positions_A": [[-2.64, 5.28, 6.71], [-5.29, 7.92, 6.71], [-2.64, 7.92, 8.68], [-5.28, 5.28, 8.66], [-5.28, 7.92, 10.52], [-2.64, 5.28, 10.52], [-5.28, 5.28, 12.34], [-2.64, 7.92, 12.34], [-2.64, 5.28, 14.21], [-5.28, 7.92, 14.21], [-2.55, 7.94, 16.13], [-5.31, 5.31, 16.05], [-5.21, 7.94, 17.86], [-2.71, 5.22, 18.05], [-5.77, 5.89, 20.67], [-2.58, 7.76, 19.48], [-2.64, 10.56, 6.71], [-5.29, 13.2, 6.71], [-2.64, 13.2, 8.68], [-5.28, 10.56, 8.66], [-5.28, 13.2, 10.52], [-2.64, 10.57, 10.52], [-5.28, 10.56, 12.34], [-2.64, 13.2, 12.34], [-2.64, 10.56, 14.21], [-5.28, 13.2, 14.21], [-2.63, 13.18, 16.11], [-5.36, 10.63, 16.06], [-5.27, 13.34, 18.25], [-2.96, 10.59, 17.98], [-4.69, 9.89, 20.9], [-2.49, 12.5, 20.42], [-7.92, 5.28, 6.71], [-0.0, 2.64, 6.71], [-7.92, 7.92, 8.68], [-5.28, 15.84, 8.66], [0.0, 2.64, 10.52], [-7.92, 5.28, 10.52], [0.0, 0.0, 12.34], [-7.92, 7.92, 12.34], [-7.92, 5.28, 14.21], [0.0, 2.64, 14.21], [-7.93, 8.01, 16.06], [-5.25, 15.8, 15.98], [-0.0, 2.39, 18.01], [-8.08, 5.37, 17.97], [4.3, 10.86, 21.19], [-7.82, 8.28, 19.22], [-7.92, 10.56, 6.71], [-0.0, 7.92, 6.71], [2.64, 7.92, 8.68], [0.0, 5.28, 8.66], [0.0, 7.92, 10.52], [-7.92, 10.57, 10.52], [0.0, 5.28, 12.34], [2.64, 7.92, 12.34], [2.64, 5.28, 14.21], [0.0, 7.92, 14.21], [2.64, 7.94, 16.01], [0.01, 5.2, 16.05], [0.15, 7.47, 18.08], [-7.69, 11.04, 18.48], [0.22, 4.67, 20.77], [1.47, 7.85, 21.17], [2.64, 10.56, 6.71], [-0.0, 13.2, 6.71], [-2.64, 2.64, 8.68], [0.0, 10.56, 8.66], [-5.28, 2.64, 10.52], [2.65, 10.57, 10.52], [0.0, 10.56, 12.34], [-2.64, 2.64, 12.34], [2.64, 10.56, 14.21], [-5.28, 2.64, 14.21], [-2.68, 2.58, 16.16], [0.0, 10.55, 16.06], [-5.36, 2.94, 18.08], [2.9, 10.45, 17.98], [-0.06, 10.44, 19.57], [-2.7, 2.66, 19.61], [-6.58, 5.12, 34.27], [-3.43, 14.55, 33.03], [-0.93, 13.3, 33.03], [-0.42, 10.85, 32.1], [-2.18, 13.93, 30.83], [-4.38, 12.83, 29.77], [-1.74, 11.51, 29.77], [0.46, 12.61, 28.59], [-6.58, 5.13, 27.46], [-3.47, 14.57, 26.31], [-0.85, 13.26, 26.33], [-0.42, 10.84, 25.15], [-2.1, 13.73, 24.0], [-7.88, 5.5, 23.05], [-5.26, 4.28, 22.9], [0.52, 12.61, 21.63], [-1.3, 2.48, 34.27], [1.85, 11.91, 33.03], [4.36, 10.66, 33.03], [-5.7, 13.49, 32.1], [3.1, 11.29, 30.83], [0.9, 10.19, 29.77], [3.54, 8.87, 29.77], [-4.82, 15.25, 28.59], [-1.3, 2.49, 27.46], [1.8, 11.94, 26.33], [4.49, 10.62, 26.36], [-5.66, 13.53, 25.1], [3.14, 11.33, 24.08], [-2.37, 2.94, 22.47], [0.23, 2.01, 23.07], [-8.66, 4.48, 20.65], [-3.06, 12.17, 34.27], [-5.19, 11.03, 33.03], [-2.69, 9.78, 33.03], [-2.18, 7.33, 32.1], [-3.94, 10.41, 30.83], [-6.14, 9.31, 29.77], [-3.5, 7.99, 29.77], [-1.3, 9.09, 28.59], [-3.06, 12.17, 27.46], [-5.29, 11.14, 26.34], [-2.68, 9.76, 26.23], [-2.27, 7.33, 25.15], [-4.08, 10.52, 24.07], [-4.28, 12.85, 22.83], [-1.88, 11.28, 22.79], [-1.48, 8.9, 21.82], [2.22, 9.53, 34.27], [0.09, 8.39, 33.03], [2.59, 7.14, 33.03], [-7.46, 9.97, 32.1], [1.34, 7.77, 30.83], [-0.86, 6.67, 29.77], [1.78, 5.35, 29.77], [-6.58, 11.73, 28.59], [2.22, 9.53, 27.46], [-0.05, 8.44, 26.32], [2.68, 7.17, 26.21], [-7.48, 10.03, 25.12], [1.2, 7.84, 24.07], [0.91, 10.22, 22.86], [3.44, 8.93, 22.95], [-6.25, 12.66, 21.0], [-4.82, 8.65, 34.27], [-6.95, 7.51, 33.03], [-4.45, 6.26, 33.03], [-3.94, 3.8, 32.1], [-5.7, 6.89, 30.83], [-7.9, 5.79, 29.77], [-5.26, 4.47, 29.77], [-3.06, 5.57, 28.59], [-4.82, 8.65, 27.46], [-7.0, 7.62, 26.28], [-4.4, 6.18, 26.38], [-3.91, 3.77, 25.22], [-5.62, 6.62, 24.07], [-6.03, 9.02, 23.14], [-3.79, 7.49, 22.32], [-2.76, 5.28, 21.26], [0.46, 6.0, 34.27], [-1.67, 4.87, 33.03], [0.83, 3.62, 33.03], [-9.22, 6.45, 32.1], [-0.42, 4.25, 30.83], [-2.62, 3.15, 29.77], [0.02, 1.83, 29.77], [-8.34, 8.21, 28.59], [0.46, 6.01, 27.46], [-1.75, 4.92, 26.34], [0.92, 3.59, 26.2], [-9.15, 6.4, 25.22], [-0.56, 4.3, 24.04], [-0.7, 6.6, 22.77], [-7.62, 10.44, 21.09], [-8.08, 7.95, 21.91]], "largest_force_eV_per_A": 0.079}, "notes_on_the_results": {"known_limit": "The crystals have begun to react or mix, which the values include, where atoms have lost at least half of their shortest bonds to their own crystal and are bonded to the other: 1 Mg of LaMg₃ (from Mg to Rh), 1 Te of RhTe (from Rh to Mg) and 1 Rh of RhTe (from Te to Mg). Where a line on other endings gives only their values, their warnings weren't printed. Such an ending may have a field, charge in its bands, next to no gap or rearranged atoms, as about half of those in a test of junctions did.", "warnings": ["The interface has rearranged, moving an atom of Mg in LaMg₃ by 1.8 Å and an atom of Rh in RhTe by 2.1 Å. The work includes that, and another search could end elsewhere."]}, "run_times": ["structure search with the learned potential PET-MAD and D3 (176 atoms): 493 s on 16 vCPUs (AMD EPYC).", "r²SCAN+rVV10 relaxation of a slab in our DFT code, 5 runs (80 to 176 atoms): 36 to 889 s each on 16 vCPUs (AMD EPYC).", "r²SCAN+rVV10 single point of a slab in our DFT code, 2 runs (176 atoms): 332 to 437 s each on 60 vCPUs (AMD EPYC).", "r²SCAN+rVV10 single point of a slab in our DFT code, 3 runs (80 to 96 atoms): 56 to 297 s each on 16 vCPUs (AMD EPYC, Intel Xeon)."]}